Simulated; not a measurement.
{"formula": "La2ScCu2", "space_group": "P4/mbm", "property": "optical response and colour of a metal", "method": {"name": "r²SCAN", "program": "dft", "known_error": "In our tests on 21 metals, its reflectance near 633 nm missed the measured one by 4 percentage points in the median, but by 19 to 28 in copper, TiN and AuAl₂, and in an earlier test by 38 in VN."}, "notes": ["The spectrum is that of independent particles, without local fields or spin–orbit coupling. The free electrons' damping isn't calculated, but taken as 0.1 eV. The transitions between bands are smeared by 0.1 eV, and their lifetimes, which would smooth peaks and dips, are left out.", "A reflectance is a flat surface's at normal incidence, and the colour is that of its mirror reflection in daylight. They and ε are means over polarisations. The film is free-standing and has that mean ε, and the sunlight is AM1.5G. The sphere is far smaller than the wavelength, and a value for a range is a mean over photon energy. The dip is the lowest clear local minimum from 390 to 750 nm, and its place is only rough.", "r²SCAN puts the filled d bands of Cu too high, so any transitions from them begin too low, in a true metal by some tenths of an eV. r²SCAN misplaces the f levels of La, so the transitions from or to them are unreliable.", "The lowest plasmon is taken as the first energy at which ε₁ rises through zero with an ε₂ under 2, or under 5 if that zero is sharp. The strongest peak of energy loss can lie far higher. Over 8 eV ε₁ often grazes zero, so the plasmon can be many eV wide, and another zero could have counted. Its energy hasn't been tested against measurement."], "structure": {"cell": {"a": 7.974, "c": 3.864}, "sites": [["La", "4g", 0.1787, 0.6787, 0], ["Sc", "2b", 0, 0, 0.5], ["Cu", "4h", 0.3823, 0.8823, 0.5]], "relaxed_in": "r²SCAN", "starting_structure": "a calculated one from the Alexandria database"}, "values": {"unscreened_plasma_energy_of_free_electrons_eV": 2.9, "polarisation_of_plasmon_and_onset": "none, as they are those of the mean ε", "lowest_plasmon_eV": 11.53, "interband_onset_eV": null, "reflectance_percent": {"450 nm": 45, "550 nm": 47, "633 nm": 61, "650 nm": 63}, "permittivity_at_633_nm": {"ε1": -7.0, "ε2": 10}, "dip_in_reflectance": {"wavelength_nm": 460, "reflectance_percent": 45}, "interband_ε2": {"0.5 eV": 100, "0.75 eV": 73, "1 eV": 50, "1.25 eV": 37, "1.5 eV": 20, "2 eV": 9.9, "3 eV": 10, "5 eV": 4.5}, "plasmonic_quality_−ε1/ε2_at_633_nm": 0.69, "colour_CIELAB": {"L*": 76, "a*": 8, "b*": 5, "C*": 9}, "sunlight_absorbed_by_an_opaque_piece_percent": 36, "daylight_through_a_10_nm_film_percent": 40, "width_of_hyperbolic_range_eV": 0.0, "absorption_of_a_small_sphere_in_water_um2_per_um3": {"400 to 700 nm": 24, "700 to 1350 nm": 4.1}, "mean_interband_ε2_from_800_to_2500_nm": 53}, "ground_state": {"method": "r²SCAN", "program": "dft", "energy_above_hull_meV_per_atom": 97, "magnetic_order": "none"}, "notes_on_the_results": {"notes": ["With the transitions between bands, the lowest plasmon lies at 11.53 eV, where the mean ε₁ rises through zero and ε₂, with the free electrons' part, is 0.53.", "The mean ε₂ of the transitions between bands is already over 1 at 0.3 eV, the lowest energy that is looked at, so no onset is given. A clear window, in which it stays under 1 just above the plasmon, is looked for only where the plasmon lies under 5 eV.", "At 633 nm, depending on the polarisation, it reflects 58% across c and 66% along c, a contrast of 8 points.", "The absorption of a small sphere of it in water has no strong, clear peak between 0.5 and 5 eV, but rises to 111 μm² per μm³ by 5 eV. The sphere's plasmon needs ε₁ near −3.5 and a small ε₂.", "From 2.76 eV to 3.30 eV, ε₁ is negative for one polarisation and positive for another, and that is the widest of several such stretches. But to count as hyperbolic it has to be larger in size than ε₂ in both, and no such range is 0.05 eV wide. Within that stretch it comes nearest at 3.04 eV, where ε is −3.3 + 9.1i across c and 2.2 + 11i along c."]}, "run_times": {"this_property": ["r²SCAN single point with independent-particle optics (10 atoms, 252 k-points, 63-point k-mesh for the optics, 199 bands, k·p interpolation between the k-points): 91 s on 4 vCPUs (AMD EPYC)."]}}